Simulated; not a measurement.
{"series": "Exchange of hydroxide, oxide or water for HF, to give V(V) with n × fluoride, at a net charge of 0", "what_changes": "the number of ligands, n", "about": "These values are gathered from the members' own records, and the series may have further members that aren't given here. A pair of members is compared in the methods that have both. The methods disagree on it if two put it in opposite orders, each by more than any stated margin, and it's otherwise too close to tell if one is within that margin. Signs are counted likewise. A percentage is null where the mean size is within the margin. Agreement between methods doesn't show that they're right.", "quantities": [{"quantity": "log₁₀ K of exchange, with 12 outer waters", "methods_and_checks": ["Single points in def2-TZVPD and SMD water, with any CCSD(T) in a local approximation (DLPNO) and near its basis limit, on B3LYP-D4's structures and vibrations of the lowest forms that a learned potential proposed, at 25 °C. Any CCSD(T) has ωB97M-V's outer waters. All methods share their arrangements, which scatter by about 6 kJ/mol a solute, so small differences between members may be chance. We found too few measured constants of this sort to check it. As a rough guide, this is the check of our binding constants. Against 553 binding constants that were measured, or follow from measured constants, ωB97M-V's values with 12 outer waters were 2.5 powers of ten off on average (50% of their mean size), with a mean error of +1.8.", "The local approximation can err more for a metal's oxo ions than for other species. On seven such reactions it was within 0.04 eV of canonical CCSD(T) for four, and off by 1.0, 2.2 and 2.3 powers of ten for the rest, the last being for HMnO₄'s pKa with no outer waters, which it puts at −2.0 against the canonical −4.3 (about 50% off)."], "members": [{"member": "n = 1", "note": "[VO(OH)₃] + HF ⇌ [VOF(OH)₂] + H₂O. Its record lists a doubt.", "ωB97M-V": 2.2, "PBE0-D3(BJ)": 1.9, "r²SCAN-D4": 1.2, "CCSD(T)": 2.6}, {"member": "n = 2", "note": "[VOF(OH)₂] + HF + H₂O ⇌ [VOF₂(OH)(H₂O)₂]. Its record lists a doubt.", "ωB97M-V": 1.9, "PBE0-D3(BJ)": -3.5, "r²SCAN-D4": -0.7, "CCSD(T)": 2.5}, {"member": "n = 3", "note": "[VOF₂(OH)(H₂O)₂] + HF ⇌ [VOF₃(H₂O)₂] + H₂O. Its record lists a doubt.", "ωB97M-V": 1.7, "PBE0-D3(BJ)": 2.0, "r²SCAN-D4": 1.0, "CCSD(T)": 1.2}], "agreement": {"margin": 0.5, "all methods": {"on_each_member's_sign": {"agree": 2, "disagree": 1}, "on_each_pair's_order": {"agree": 0, "disagree": 1, "too_close_to_tell": 2}}, "PBE0-D3(BJ) against ωB97M-V": {"on_each_member's_sign": {"agree": 2, "disagree": 1}, "on_each_pair's_order": {"agree": 0, "disagree": 0, "too_close_to_tell": 3}, "mean_difference": -1.8, "mean_absolute_difference_as_percent_of_the_mean_size": 103.4, "mean_absolute_difference_in_changes_between_members_as_percent_of_their_mean_size": null}, "r²SCAN-D4 against ωB97M-V": {"on_each_member's_sign": {"agree": 2, "disagree": 1}, "on_each_pair's_order": {"agree": 0, "disagree": 0, "too_close_to_tell": 3}, "mean_difference": -1.43, "mean_absolute_difference_as_percent_of_the_mean_size": 74.1, "mean_absolute_difference_in_changes_between_members_as_percent_of_their_mean_size": null}, "CCSD(T) against ωB97M-V": {"on_each_member's_sign": {"agree": 3, "disagree": 0}, "on_each_pair's_order": {"agree": 0, "disagree": 0, "too_close_to_tell": 3}, "mean_difference": 0.167, "mean_absolute_difference_as_percent_of_the_mean_size": 25.9, "mean_absolute_difference_in_changes_between_members_as_percent_of_their_mean_size": null}}}, {"quantity": "log₁₀ K of exchange, with no outer waters", "methods_and_checks": ["Single points in def2-TZVPD and SMD water, with any CCSD(T) in a local approximation (DLPNO) and near its basis limit, on B3LYP-D4's structures and vibrations of the lowest forms that a learned potential proposed, at 25 °C. Each species' form was chosen by ωB97M-V, allowing for outer waters, and so needn't be its lowest without them, or in another method. We found too few measured constants of this sort to check it. As a rough guide, this is the check of our binding constants. Against 553 binding constants that were measured, or follow from measured constants, ωB97M-V's values with no outer waters were 9.3 powers of ten off on average (185% of their mean size), with a mean error of +9.3.", "The local approximation can err more for a metal's oxo ions than for other species. On seven such reactions it was within 0.04 eV of canonical CCSD(T) for four, and off by 1.0, 2.2 and 2.3 powers of ten for the rest, the last being for HMnO₄'s pKa with no outer waters, which it puts at −2.0 against the canonical −4.3 (about 50% off)."], "members": [{"member": "n = 1", "note": "[VO(OH)₃] + HF ⇌ [VOF(OH)₂] + H₂O. Its record lists a doubt.", "ωB97M-V": 4.6, "PBE0-D3(BJ)": 4.4, "r²SCAN-D4": 5.1, "LC-ωPBE-D3(BJ)": 5.1, "CCSD(T)": 5.0}, {"member": "n = 2", "note": "[VOF(OH)₂] + HF + H₂O ⇌ [VOF₂(OH)(H₂O)₂]. Its record lists a doubt.", "ωB97M-V": 2.0, "PBE0-D3(BJ)": 0.3, "r²SCAN-D4": 3.9, "LC-ωPBE-D3(BJ)": 0.8, "CCSD(T)": 2.7}, {"member": "n = 3", "note": "[VOF₂(OH)(H₂O)₂] + HF ⇌ [VOF₃(H₂O)₂] + H₂O. Its record lists a doubt.", "PBE0-D3(BJ)": 3.9, "r²SCAN-D4": 4.5, "LC-ωPBE-D3(BJ)": 4.8, "CCSD(T)": 3.7}, {"member": "n = 4", "note": "[VOF₃(H₂O)₂] + HF ⇌ [VOF₃(HF)(H₂O)] + H₂O.", "ωB97M-V": -3.0, "PBE0-D3(BJ)": -2.8, "r²SCAN-D4": -3.0, "LC-ωPBE-D3(BJ)": -2.8}, {"member": "n = 5", "note": "[VOF₃(HF)(H₂O)] + HF ⇌ [VF₅(H₂O)] + H₂O. Its record lists a doubt.", "ωB97M-V": -14.5, "PBE0-D3(BJ)": -12.4, "r²SCAN-D4": -6.5, "LC-ωPBE-D3(BJ)": -14.4, "CCSD(T)": -26.6}]}, {"quantity": "the product's shortest bond from the centre to that ligand, in Å", "methods_and_checks": ["B3LYP-D4 in C-PCM water, with no outer waters. Each species' form was chosen by ωB97M-V, allowing for outer waters, and so needn't be its lowest without them, or in another method."], "members": [{"member": "n = 1", "note": "In [VOF(OH)₂].", "B3LYP-D4": 1.768}, {"member": "n = 2", "note": "In [VOF₂(OH)(H₂O)₂].", "B3LYP-D4": 1.813}, {"member": "n = 3", "note": "In [VOF₃(H₂O)₂].", "B3LYP-D4": 1.771}, {"member": "n = 4", "note": "In [VOF₃(HF)(H₂O)].", "B3LYP-D4": 1.766}, {"member": "n = 5", "note": "In [VF₅(H₂O)].", "B3LYP-D4": 1.723}]}]}